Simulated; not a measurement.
{"material": "amorphous Ta₀.₉Al₀.₁O₂.₀₆N₀.₂₃ on GaN", "family": "amorphous insulators on GaN and silicon carbide", "design": {"channel": "GaN", "host": "Ta", "guest": "Al", "share": 0.1, "nitrogen": 0.1}, "what": "one periodic stack of amorphous Ta₀.₉Al₀.₁O₂.₀₆N₀.₂₃ and GaN(0001), with two interfaces", "formula": "Al3Ga120Ta29H18N128O74", "method": "Quenched from the melt with the learned potential PET-MAD, and partly relaxed in r²SCAN with the channel's inner planes held. The barriers use this stack's line-up, HSE06 edges for the channel, and dielectric-dependent PBE0 edges for the vibrating glass. The channel is two mirrored halves, whose backs are capped with hydrogen and face each other across a gap.", "check_against_measurements": {"summary": "Barriers for holes were compared with 18 photoemission values from three groups, mostly of simple oxides on GaN. A change of insulator within one group's values was 0.63 eV off, against 1.03 eV for predicting no change, but among the metal oxides alone it was hardly better than predicting no change. Barriers for electrons failed the same check (1.6 eV off, no better than no change), and oxynitrides, the interface's own dipole and the other properties are unchecked.", "properties": {"barrier for holes": {"bar": "missed, with an error in a change of 0.63 eV, where 0.5 was allowed and predicting no change gives 1.03", "least_change_taken_as_resolved": "0.65 eV"}}, "failed": {"barrier for electrons": "an error in a change of 1.63 eV, against a bar of 0.50 and 1.60 for predicting no change"}}, "known_limit": "Against 12 measured cases on GaN and SiC, ten of this method's conduction edges were within about 0.8 eV, as often high as low. MgO's was about 3 eV too low, and that of an oxide of Al and Ti 1.5 eV too high. So a change in the barrier for electrons between insulators was no better than predicting none.", "caveats": ["By our own rule, a cell is partly crystallised if its cations' strongest Bragg peak is over half a perfect crystal's. Glassy ones have 0.15 to 0.4 of it, and some lie between.", "The hybrid's gaps of these glasses can miss those of real films by about 2 eV either way. Silica's is 9.9 eV against a measured 8.9 (Afanas'ev and Stesmans, 2000), and MgO's barriers on GaN are 2.3 eV for holes and 0.1 for electrons, against a measured 1.2 and 2.8 (Supardan and colleagues, 2019)."], "against_photoemission": "This very pair wasn't compared. In the check's Ta₂O₅ on GaN, the insulator's conduction edge over the channel's valence edge is 0.78 eV above one group's measured value, and the barrier for holes is 0.44 eV above one group's measured value. Nitrogen moves the valence edge, and this design may miss by another amount.", "quench_ps": 13.8, "partly_crystallised": false, "strongest_bragg_peak_of_the_cations": 0.254, "barriers_ev": {"electrons": 1.04, "holes": 0.769}, "r2scan_gap_at_one_k_point_ev": 2.113, "largest_force_left_ev_angstrom": 0.093, "structure_from_learned_potential": {"lattice_angstrom": [[9.567, 5.524, 0.0], [-9.567, 5.524, 0.0], [0.0, 0.0, 46.137]], "sites_fractional": [["Ga", 0.0003, 0.5062, 0.6092], ["Ga", 0.1618, 0.8348, 0.6102], ["Ga", 0.0006, 0.0064, 0.6079], ["Ga", 0.1617, 0.3325, 0.6049], ["Ga", 0.3296, 0.6691, 0.6077], ["Ga", 0.3378, 0.1737, 0.6094], ["Ga", 0.4985, 0.5027, 0.6077], ["Ga", 0.6643, 0.8399, 0.6071], ["Ga", 0.5002, 0.0068, 0.6094], ["Ga", 0.6708, 0.3383, 0.6085], ["Ga", 0.8308, 0.6691, 0.6067], ["Ga", 0.832, 0.169, 0.607], ["N", 0.1649, 0.6716, 0.5945], ["N", 0.3298, 0.0012, 0.5961], ["N", 0.1709, 0.1694, 0.5938], ["N", 0.3315, 0.5023, 0.5935], ["N", 0.4944, 0.837, 0.5944], ["N", 0.5041, 0.3393, 0.5944], ["N", 0.6639, 0.6712, 0.5948], ["N", 0.8337, 0.0037, 0.5935], ["N", 0.6655, 0.1693, 0.5937], ["N", 0.8336, 0.504, 0.5936], ["N", 0.9986, 0.8382, 0.5947], ["N", 0.9971, 0.338, 0.5936], ["Ga", 0.1661, 0.6673, 0.5523], ["Ga", 0.3327, 0.9997, 0.553], ["Ga", 0.1678, 0.1665, 0.5517], ["Ga", 0.3335, 0.5007, 0.5515], ["Ga", 0.4988, 0.8341, 0.5521], ["Ga", 0.5008, 0.3339, 0.5521], ["Ga", 0.6662, 0.6672, 0.552], ["Ga", 0.8338, 0.0007, 0.5516], ["Ga", 0.6662, 0.1668, 0.5519], ["Ga", 0.8333, 0.4998, 0.5518], ["Ga", 0.0005, 0.8343, 0.5522], ["Ga", 0.999, 0.3342, 0.5516], ["N", 0.0, 0.5, 0.538], ["N", 0.1667, 0.8333, 0.538], ["N", 0.0, 0.0, 0.538], ["N", 0.1667, 0.3333, 0.538], ["N", 0.3333, 0.6667, 0.538], ["N", 0.3333, 0.1667, 0.538], ["N", 0.5, 0.5, 0.538], ["N", 0.6667, 0.8333, 0.538], ["N", 0.5, 0.0, 0.538], ["N", 0.6667, 0.3333, 0.538], ["N", 0.8333, 0.6667, 0.538], ["N", 0.8333, 0.1667, 0.538], ["Ga", 0.0, 0.5, 0.4955], ["Ga", 0.1667, 0.8333, 0.4955], ["Ga", 0.0, 0.0, 0.4955], ["Ga", 0.1667, 0.3333, 0.4955], ["Ga", 0.3333, 0.6667, 0.4955], ["Ga", 0.3333, 0.1667, 0.4955], ["Ga", 0.5, 0.5, 0.4955], ["Ga", 0.6667, 0.8333, 0.4955], ["Ga", 0.5, 0.0, 0.4955], ["Ga", 0.6667, 0.3333, 0.4955], ["Ga", 0.8333, 0.6667, 0.4955], ["Ga", 0.8333, 0.1667, 0.4955], ["N", 0.1667, 0.6667, 0.4817], ["N", 0.3333, 1.0, 0.4817], ["N", 0.1667, 0.1667, 0.4817], ["N", 0.3333, 0.5, 0.4817], ["N", 0.5, 0.8333, 0.4817], ["N", 0.5, 0.3333, 0.4817], ["N", 0.6667, 0.6667, 0.4817], ["N", 0.8333, 1.0, 0.4817], ["N", 0.6667, 0.1667, 0.4817], ["N", 0.8333, 0.5, 0.4817], ["N", 0.0, 0.8333, 0.4817], ["N", 1.0, 0.3333, 0.4817], ["Ga", 0.1667, 0.6667, 0.4393], ["Ga", 0.3333, 1.0, 0.4393], ["Ga", 0.1667, 0.1667, 0.4393], ["Ga", 0.3333, 0.5, 0.4393], ["Ga", 0.5, 0.8333, 0.4393], ["Ga", 0.5, 0.3333, 0.4393], ["Ga", 0.6667, 0.6667, 0.4393], ["Ga", 0.8333, 1.0, 0.4393], ["Ga", 0.6667, 0.1667, 0.4393], ["Ga", 0.8333, 0.5, 0.4393], ["Ga", 0.0, 0.8333, 0.4393], ["Ga", 1.0, 0.3333, 0.4393], ["N", 0.0, 0.5, 0.4254], ["N", 0.1667, 0.8333, 0.4254], ["N", 0.0, 0.0, 0.4254], ["N", 0.1667, 0.3333, 0.4254], ["N", 0.3333, 0.6667, 0.4254], ["N", 0.3333, 0.1667, 0.4254], ["N", 0.5, 0.5, 0.4254], ["N", 0.6667, 0.8333, 0.4254], ["N", 0.5, 0.0, 0.4254], ["N", 0.6667, 0.3333, 0.4254], ["N", 0.8333, 0.6667, 0.4254], ["N", 0.8333, 0.1667, 0.4254], ["Ga", 0.0, 0.5, 0.383], ["Ga", 0.1667, 0.8333, 0.383], ["Ga", 0.0, 0.0, 0.383], ["Ga", 0.1667, 0.3333, 0.383], ["Ga", 0.3333, 0.6667, 0.383], ["Ga", 0.3333, 0.1667, 0.383], ["Ga", 0.5, 0.5, 0.383], ["Ga", 0.6667, 0.8333, 0.383], ["Ga", 0.5, 0.0, 0.383], ["Ga", 0.6667, 0.3333, 0.383], ["Ga", 0.8333, 0.6667, 0.383], ["Ga", 0.8333, 0.1667, 0.383], ["N", 0.1667, 0.6667, 0.3691], ["N", 0.3333, 1.0, 0.3691], ["N", 0.1667, 0.1667, 0.3691], ["N", 0.3333, 0.5, 0.3691], ["N", 0.5, 0.8333, 0.3691], ["N", 0.5, 0.3333, 0.3691], ["N", 0.6667, 0.6667, 0.3691], ["N", 0.8333, 1.0, 0.3691], ["N", 0.6667, 0.1667, 0.3691], ["N", 0.8333, 0.5, 0.3691], ["N", 0.0, 0.8333, 0.3691], ["N", 1.0, 0.3333, 0.3691], ["H", 0.3333, 1.0, 0.347], ["H", 0.1667, 0.1667, 0.347], ["H", 0.3333, 0.5, 0.347], ["H", 0.5, 0.8333, 0.347], ["H", 0.6667, 0.6667, 0.347], ["H", 0.6667, 0.1667, 0.347], ["H", 0.8333, 0.5, 0.347], ["H", 0.0, 0.8333, 0.347], ["H", 1.0, 0.3333, 0.347], ["Ga", 0.0002, 0.5046, 0.0034], ["Ga", 0.1686, 0.8349, 0.9991], ["Ga", 0.9953, 0.9957, 0.9984], ["Ga", 0.168, 0.3371, 0.0021], ["Ga", 0.3362, 0.6685, 0.0005], ["Ga", 0.3279, 0.1717, 0.9989], ["Ga", 0.4981, 0.4996, 0.9959], ["Ga", 0.6651, 0.8303, 0.0015], ["Ga", 0.4992, 0.9998, 0.9998], ["Ga", 0.6656, 0.3312, 0.998], ["Ga", 0.8344, 0.667, 0.9996], ["Ga", 0.8309, 0.1653, 0.0079], ["N", 0.1706, 0.6687, 0.0149], ["N", 0.3347, 0.0064, 0.0123], ["N", 0.1581, 0.1642, 0.014], ["N", 0.3376, 0.5021, 0.0142], ["N", 0.5015, 0.8362, 0.0151], ["N", 0.4999, 0.3344, 0.0121], ["N", 0.6646, 0.6622, 0.0131], ["N", 0.8315, 0.9987, 0.0146], ["N", 0.6646, 0.1662, 0.0144], ["N", 0.8286, 0.4971, 0.0141], ["N", 0.0001, 0.8342, 0.014], ["N", 0.998, 0.3337, 0.0147], ["Ga", 0.1685, 0.6682, 0.0566], ["Ga", 0.3331, 0.001, 0.0554], ["Ga", 0.1653, 0.1654, 0.0562], ["Ga", 0.3358, 0.5014, 0.0562], ["Ga", 0.5002, 0.8338, 0.0566], ["Ga", 0.4999, 0.3342, 0.055], ["Ga", 0.6658, 0.6646, 0.0556], ["Ga", 0.8336, 0.998, 0.0572], ["Ga", 0.6643, 0.1668, 0.0571], ["Ga", 0.8316, 0.4995, 0.0563], ["Ga", 0.0002, 0.8333, 0.0559], ["Ga", 0.0015, 0.3347, 0.0576], ["N", 0.0, 0.5, 0.0702], ["N", 0.1667, 0.8333, 0.0702], ["N", 0.0, 0.0, 0.0702], ["N", 0.1667, 0.3333, 0.0702], ["N", 0.3333, 0.6667, 0.0702], ["N", 0.3333, 0.1667, 0.0702], ["N", 0.5, 0.5, 0.0702], ["N", 0.6667, 0.8333, 0.0702], ["N", 0.5, 0.0, 0.0702], ["N", 0.6667, 0.3333, 0.0702], ["N", 0.8333, 0.6667, 0.0702], ["N", 0.8333, 0.1667, 0.0702], ["Ga", 0.0, 0.5, 0.1126], ["Ga", 0.1667, 0.8333, 0.1126], ["Ga", 0.0, 0.0, 0.1126], ["Ga", 0.1667, 0.3333, 0.1126], ["Ga", 0.3333, 0.6667, 0.1126], ["Ga", 0.3333, 0.1667, 0.1126], ["Ga", 0.5, 0.5, 0.1126], ["Ga", 0.6667, 0.8333, 0.1126], ["Ga", 0.5, 0.0, 0.1126], ["Ga", 0.6667, 0.3333, 0.1126], ["Ga", 0.8333, 0.6667, 0.1126], ["Ga", 0.8333, 0.1667, 0.1126], ["N", 0.1667, 0.6667, 0.1265], ["N", 0.3333, 1.0, 0.1265], ["N", 0.1667, 0.1667, 0.1265], ["N", 0.3333, 0.5, 0.1265], ["N", 0.5, 0.8333, 0.1265], ["N", 0.5, 0.3333, 0.1265], ["N", 0.6667, 0.6667, 0.1265], ["N", 0.8333, 1.0, 0.1265], ["N", 0.6667, 0.1667, 0.1265], ["N", 0.8333, 0.5, 0.1265], ["N", 0.0, 0.8333, 0.1265], ["N", 1.0, 0.3333, 0.1265], ["Ga", 0.1667, 0.6667, 0.1689], ["Ga", 0.3333, 1.0, 0.1689], ["Ga", 0.1667, 0.1667, 0.1689], ["Ga", 0.3333, 0.5, 0.1689], ["Ga", 0.5, 0.8333, 0.1689], ["Ga", 0.5, 0.3333, 0.1689], ["Ga", 0.6667, 0.6667, 0.1689], ["Ga", 0.8333, 1.0, 0.1689], ["Ga", 0.6667, 0.1667, 0.1689], ["Ga", 0.8333, 0.5, 0.1689], ["Ga", 0.0, 0.8333, 0.1689], ["Ga", 1.0, 0.3333, 0.1689], ["N", 0.0, 0.5, 0.1828], ["N", 0.1667, 0.8333, 0.1828], ["N", 0.0, 0.0, 0.1828], ["N", 0.1667, 0.3333, 0.1828], ["N", 0.3333, 0.6667, 0.1828], ["N", 0.3333, 0.1667, 0.1828], ["N", 0.5, 0.5, 0.1828], ["N", 0.6667, 0.8333, 0.1828], ["N", 0.5, 0.0, 0.1828], ["N", 0.6667, 0.3333, 0.1828], ["N", 0.8333, 0.6667, 0.1828], ["N", 0.8333, 0.1667, 0.1828], ["Ga", 0.0, 0.5, 0.2252], ["Ga", 0.1667, 0.8333, 0.2252], ["Ga", 0.0, 0.0, 0.2252], ["Ga", 0.1667, 0.3333, 0.2252], ["Ga", 0.3333, 0.6667, 0.2252], ["Ga", 0.3333, 0.1667, 0.2252], ["Ga", 0.5, 0.5, 0.2252], ["Ga", 0.6667, 0.8333, 0.2252], ["Ga", 0.5, 0.0, 0.2252], ["Ga", 0.6667, 0.3333, 0.2252], ["Ga", 0.8333, 0.6667, 0.2252], ["Ga", 0.8333, 0.1667, 0.2252], ["N", 0.1667, 0.6667, 0.239], ["N", 0.3333, 1.0, 0.239], ["N", 0.1667, 0.1667, 0.239], ["N", 0.3333, 0.5, 0.239], ["N", 0.5, 0.8333, 0.239], ["N", 0.5, 0.3333, 0.239], ["N", 0.6667, 0.6667, 0.239], ["N", 0.8333, 1.0, 0.239], ["N", 0.6667, 0.1667, 0.239], ["N", 0.8333, 0.5, 0.239], ["N", 0.0, 0.8333, 0.239], ["N", 1.0, 0.3333, 0.239], ["H", 0.3333, 1.0, 0.2612], ["H", 0.1667, 0.1667, 0.2612], ["H", 0.3333, 0.5, 0.2612], ["H", 0.5, 0.8333, 0.2612], ["H", 0.6667, 0.6667, 0.2612], ["H", 0.6667, 0.1667, 0.2612], ["H", 0.8333, 0.5, 0.2612], ["H", 0.0, 0.8333, 0.2612], ["H", 1.0, 0.3333, 0.2612], ["O", 0.9997, 0.745, 0.7641], ["O", 0.0506, 0.0487, 0.8068], ["O", 0.8328, 0.1773, 0.6473], ["O", 0.9199, 0.7687, 0.7008], ["O", 0.2589, 0.1219, 0.8582], ["Ta", 0.967, 0.6721, 0.6703], ["O", 0.6805, 0.4812, 0.8055], ["O", 0.2867, 0.9537, 0.7601], ["O", 0.4232, 0.3903, 0.9054], ["O", 0.3659, 0.1664, 0.8027], ["O", 0.6851, 0.1855, 0.6923], ["O", 0.0131, 0.0453, 0.6466], ["O", 0.1527, 0.33, 0.6453], ["O", 0.5805, 0.2464, 0.7537], ["O", 0.6889, 0.3315, 0.6484], ["O", 0.3889, 0.77, 0.7461], ["Ta", 0.5366, 0.3146, 0.8213], ["Ta", 0.727, 0.4087, 0.7326], ["Ta", 0.5249, 0.8477, 0.9403], ["O", 0.4977, 0.869, 0.6939], ["O", 0.0645, 0.256, 0.9201], ["O", 0.6637, 0.8179, 0.9615], ["N", 0.921, 0.0021, 0.8926], ["Ta", 0.8577, 0.0066, 0.7905], ["O", 0.0615, 0.0577, 0.7064], ["Ta", 0.8312, 0.6493, 0.7898], ["O", 0.7849, 0.0506, 0.8265], ["O", 0.2229, 0.876, 0.8139], ["Ta", 0.065, 0.4347, 0.9339], ["O", 0.9444, 0.9731, 0.9601], ["Ta", 0.8274, 0.8684, 0.9285], ["O", 0.8302, 0.6612, 0.6467], ["O", 0.2405, 0.3207, 0.6936], ["N", 0.0757, 0.5829, 0.9099], ["O", 0.8454, 0.6595, 0.96], ["O", 0.5852, 0.3609, 0.7026], ["O", 0.6729, 0.7773, 0.7311], ["Ta", 0.3089, 0.4819, 0.6643], ["O", 0.1807, 0.3928, 0.9637], ["O", 0.1355, 0.3894, 0.7484], ["O", 0.6697, 0.9218, 0.7762], ["O", 0.2174, 0.8075, 0.877], ["N", 0.8231, 0.0126, 0.6926], ["Al", 0.3912, 0.2295, 0.887], ["O", 0.4233, 0.4184, 0.8208], ["O", 0.1215, 0.8074, 0.6501], ["O", 0.2523, 0.501, 0.914], ["O", 0.9413, 0.6454, 0.8212], ["O", 0.7395, 0.5596, 0.7517], ["Ta", 0.8763, 0.1585, 0.8989], ["O", 0.3311, 0.5718, 0.7028], ["O", 0.875, 0.404, 0.7562], ["Ta", 0.0213, 0.1534, 0.6784], ["Ta", 0.5352, 0.7461, 0.7601], ["Ta", 0.2573, 0.6472, 0.8871], ["O", 0.2881, 0.2147, 0.9623], ["O", 0.468, 0.5003, 0.6478], ["O", 0.862, 0.4856, 0.6997], ["O", 0.3657, 0.5905, 0.8616], ["O", 0.9275, 0.1912, 0.7786], ["O", 0.634, 0.2137, 0.8229], ["Al", 0.5843, 0.5206, 0.9232], ["N", 0.9873, 0.8275, 0.9136], ["N", 0.9819, 0.5133, 0.6499], ["N", 0.3892, 0.0815, 0.7047], ["O", 0.6566, 0.2872, 0.9595], ["O", 0.7955, 0.7872, 0.799], ["O", 0.3072, 0.2481, 0.7456], ["O", 0.1362, 0.6076, 0.7781], ["O", 0.6746, 0.6975, 0.9146], ["Ta", 0.3904, 0.1329, 0.7419], ["O", 0.2211, 0.1496, 0.9084], ["Ta", 0.3466, 0.5296, 0.8228], ["O", 0.3852, 0.1995, 0.6482], ["O", 0.5245, 0.3188, 0.8603], ["Ta", 0.6685, 0.2772, 0.9188], ["Ta", 0.0109, 0.3928, 0.7812], ["O", 0.304, 0.634, 0.6476], ["Ta", 0.2893, 0.4014, 0.7323], ["N", 0.7256, 0.1916, 0.882], ["Al", 0.3434, 0.7371, 0.7079], ["Ta", 0.0119, 0.6919, 0.9384], ["Ta", 0.7932, 0.2119, 0.8414], ["Ta", 0.6528, 0.9972, 0.6734], ["O", 0.965, 0.242, 0.8637], ["O", 0.4825, 0.1702, 0.9092], ["O", 0.9878, 0.3064, 0.6917], ["Ta", 0.1156, 0.7402, 0.8419], ["O", 0.8665, 0.2905, 0.9289], ["O", 0.1752, 0.7207, 0.7147], ["O", 0.0037, 0.5138, 0.9636], ["O", 0.7246, 0.9816, 0.921], ["O", 0.9131, 0.3682, 0.8167], ["O", 0.6511, 0.8777, 0.645], ["Ta", 0.268, 0.3201, 0.9337], ["Ta", 0.1975, 0.0367, 0.8216], ["O", 0.1741, 0.4184, 0.8058], ["O", 0.0526, 0.8844, 0.851], ["Ta", 0.8627, 0.3456, 0.6714], ["O", 0.5244, 0.9921, 0.96], ["N", 0.1573, 0.8147, 0.9596], ["Ta", 0.1684, 0.7571, 0.7547], ["O", 0.4783, 0.4818, 0.9555], ["O", 0.383, 0.704, 0.9618], ["O", 0.1544, 0.5962, 0.8475], ["O", 0.4468, 0.5436, 0.7516], ["O", 0.9183, 0.9605, 0.755], ["Ta", 0.0757, 0.9799, 0.8885], ["O", 0.4214, 0.7941, 0.9049], ["Ta", 0.8689, 0.8972, 0.7168], ["O", 0.4637, 0.6832, 0.7995], ["O", 0.525, 0.0468, 0.6493], ["O", 0.6969, 0.4536, 0.9128], ["Ta", 0.5148, 0.2023, 0.6746]]}, "structure_after_r2scan": {"lattice_angstrom": [[9.567, 5.524, 0.0], [-9.567, 5.524, 0.0], [0.0, 0.0, 46.137]], "sites_fractional": [["Ga", 0.9995, 0.503, 0.6089], ["Ga", 0.1616, 0.8317, 0.6101], ["Ga", 0.001, 0.0042, 0.6078], ["Ga", 0.1624, 0.3305, 0.605], ["Ga", 0.3297, 0.666, 0.6081], ["Ga", 0.3381, 0.1706, 0.6095], ["Ga", 0.4988, 0.5, 0.6075], ["Ga", 0.6651, 0.837, 0.6069], ["Ga", 0.5006, 0.0038, 0.6094], ["Ga", 0.6707, 0.3355, 0.6088], ["Ga", 0.8313, 0.6666, 0.6067], ["Ga", 0.8315, 0.1661, 0.6068], ["N", 0.1654, 0.6689, 0.5946], ["N", 0.3302, 0.9986, 0.5962], ["N", 0.1716, 0.1676, 0.5938], ["N", 0.3319, 0.5003, 0.5935], ["N", 0.4949, 0.8344, 0.5946], ["N", 0.5041, 0.3365, 0.5945], ["N", 0.6644, 0.6686, 0.5947], ["N", 0.8342, 0.0015, 0.5933], ["N", 0.6653, 0.167, 0.5937], ["N", 0.833, 0.5013, 0.5935], ["N", 0.9988, 0.8359, 0.5946], ["N", 0.9974, 0.3351, 0.5936], ["Ga", 0.1663, 0.6671, 0.5523], ["Ga", 0.3328, 0.9994, 0.553], ["Ga", 0.1679, 0.1664, 0.5517], ["Ga", 0.3335, 0.5005, 0.5515], ["Ga", 0.4987, 0.8338, 0.5522], ["Ga", 0.5009, 0.3336, 0.5522], ["Ga", 0.6664, 0.6669, 0.5519], ["Ga", 0.8338, 0.0005, 0.5515], ["Ga", 0.6661, 0.1667, 0.5519], ["Ga", 0.8331, 0.4995, 0.5518], ["Ga", 0.0005, 0.8339, 0.5522], ["Ga", 0.9991, 0.334, 0.5516], ["N", 0.0, 0.5, 0.538], ["N", 0.1667, 0.8333, 0.538], ["N", 0.0, 0.0, 0.538], ["N", 0.1667, 0.3333, 0.538], ["N", 0.3333, 0.6667, 0.538], ["N", 0.3333, 0.1667, 0.538], ["N", 0.5, 0.5, 0.538], ["N", 0.6667, 0.8333, 0.538], ["N", 0.5, 0.0, 0.538], ["N", 0.6667, 0.3333, 0.538], ["N", 0.8333, 0.6667, 0.538], ["N", 0.8333, 0.1667, 0.538], ["Ga", 0.0, 0.5, 0.4955], ["Ga", 0.1667, 0.8333, 0.4955], ["Ga", 0.0, 0.0, 0.4955], ["Ga", 0.1667, 0.3333, 0.4955], ["Ga", 0.3333, 0.6667, 0.4955], ["Ga", 0.3333, 0.1667, 0.4955], ["Ga", 0.5, 0.5, 0.4955], ["Ga", 0.6667, 0.8333, 0.4955], ["Ga", 0.5, 0.0, 0.4955], ["Ga", 0.6667, 0.3333, 0.4955], ["Ga", 0.8333, 0.6667, 0.4955], ["Ga", 0.8333, 0.1667, 0.4955], ["N", 0.1667, 0.6667, 0.4817], ["N", 0.3333, 1.0, 0.4817], ["N", 0.1667, 0.1667, 0.4817], ["N", 0.3333, 0.5, 0.4817], ["N", 0.5, 0.8333, 0.4817], ["N", 0.5, 0.3333, 0.4817], ["N", 0.6667, 0.6667, 0.4817], ["N", 0.8333, 1.0, 0.4817], ["N", 0.6667, 0.1667, 0.4817], ["N", 0.8333, 0.5, 0.4817], ["N", 0.0, 0.8333, 0.4817], ["N", 1.0, 0.3333, 0.4817], ["Ga", 0.1667, 0.6667, 0.4393], ["Ga", 0.3333, 1.0, 0.4393], ["Ga", 0.1667, 0.1667, 0.4393], ["Ga", 0.3333, 0.5, 0.4393], ["Ga", 0.5, 0.8333, 0.4393], ["Ga", 0.5, 0.3333, 0.4393], ["Ga", 0.6667, 0.6667, 0.4393], ["Ga", 0.8333, 1.0, 0.4393], ["Ga", 0.6667, 0.1667, 0.4393], ["Ga", 0.8333, 0.5, 0.4393], ["Ga", 0.0, 0.8333, 0.4393], ["Ga", 1.0, 0.3333, 0.4393], ["N", 0.0, 0.5, 0.4254], ["N", 0.1667, 0.8333, 0.4254], ["N", 0.0, 0.0, 0.4254], ["N", 0.1667, 0.3333, 0.4254], ["N", 0.3333, 0.6667, 0.4254], ["N", 0.3333, 0.1667, 0.4254], ["N", 0.5, 0.5, 0.4254], ["N", 0.6667, 0.8333, 0.4254], ["N", 0.5, 0.0, 0.4254], ["N", 0.6667, 0.3333, 0.4254], ["N", 0.8333, 0.6667, 0.4254], ["N", 0.8333, 0.1667, 0.4254], ["Ga", 0.0, 0.5, 0.383], ["Ga", 0.1667, 0.8333, 0.383], ["Ga", 0.0, 0.0, 0.383], ["Ga", 0.1667, 0.3333, 0.383], ["Ga", 0.3333, 0.6667, 0.383], ["Ga", 0.3333, 0.1667, 0.383], ["Ga", 0.5, 0.5, 0.383], ["Ga", 0.6667, 0.8333, 0.383], ["Ga", 0.5, 0.0, 0.383], ["Ga", 0.6667, 0.3333, 0.383], ["Ga", 0.8333, 0.6667, 0.383], ["Ga", 0.8333, 0.1667, 0.383], ["N", 0.1667, 0.6667, 0.3691], ["N", 0.3333, 1.0, 0.3691], ["N", 0.1667, 0.1667, 0.3691], ["N", 0.3333, 0.5, 0.3691], ["N", 0.5, 0.8333, 0.3691], ["N", 0.5, 0.3333, 0.3691], ["N", 0.6667, 0.6667, 0.3691], ["N", 0.8333, 1.0, 0.3691], ["N", 0.6667, 0.1667, 0.3691], ["N", 0.8333, 0.5, 0.3691], ["N", 0.0, 0.8333, 0.3691], ["N", 1.0, 0.3333, 0.3691], ["H", 0.3333, 1.0, 0.347], ["H", 0.1667, 0.1667, 0.347], ["H", 0.3333, 0.5, 0.347], ["H", 0.5, 0.8333, 0.347], ["H", 0.6667, 0.6667, 0.347], ["H", 0.6667, 0.1667, 0.347], ["H", 0.8333, 0.5, 0.347], ["H", 0.0, 0.8333, 0.347], ["H", 1.0, 0.3333, 0.347], ["Ga", 0.002, 0.5033, 0.0032], ["Ga", 0.1701, 0.8333, 0.9987], ["Ga", 0.9975, 0.9953, 0.9985], ["Ga", 0.1702, 0.3362, 0.0022], ["Ga", 0.3383, 0.6674, 0.0002], ["Ga", 0.33, 0.1704, 0.9989], ["Ga", 0.5006, 0.4984, 0.996], ["Ga", 0.6671, 0.8287, 0.0014], ["Ga", 0.5018, 0.9989, 0.9991], ["Ga", 0.667, 0.3293, 0.998], ["Ga", 0.8369, 0.6667, 0.9992], ["Ga", 0.8323, 0.1647, 0.0074], ["N", 0.1723, 0.6673, 0.0148], ["N", 0.3369, 0.0051, 0.0121], ["N", 0.1604, 0.1637, 0.0141], ["N", 0.3399, 0.5015, 0.0142], ["N", 0.5036, 0.8355, 0.0148], ["N", 0.5017, 0.3333, 0.0122], ["N", 0.6673, 0.6613, 0.0131], ["N", 0.833, 0.9979, 0.0144], ["N", 0.6657, 0.1648, 0.0145], ["N", 0.8307, 0.4968, 0.0138], ["N", 0.0024, 0.8333, 0.0139], ["N", 0.9999, 0.3328, 0.0147], ["Ga", 0.1687, 0.668, 0.0565], ["Ga", 0.3336, 0.0009, 0.0552], ["Ga", 0.1656, 0.1654, 0.0561], ["Ga", 0.336, 0.5015, 0.0561], ["Ga", 0.5003, 0.8338, 0.0564], ["Ga", 0.5002, 0.3341, 0.055], ["Ga", 0.6661, 0.6643, 0.0555], ["Ga", 0.8336, 0.9979, 0.0571], ["Ga", 0.6644, 0.1665, 0.0569], ["Ga", 0.8317, 0.4996, 0.056], ["Ga", 0.0003, 0.8331, 0.0558], ["Ga", 0.0015, 0.3346, 0.0575], ["N", 0.0, 0.5, 0.0702], ["N", 0.1667, 0.8333, 0.0702], ["N", 0.0, 0.0, 0.0702], ["N", 0.1667, 0.3333, 0.0702], ["N", 0.3333, 0.6667, 0.0702], ["N", 0.3333, 0.1667, 0.0702], ["N", 0.5, 0.5, 0.0702], ["N", 0.6667, 0.8333, 0.0702], ["N", 0.5, 0.0, 0.0702], ["N", 0.6667, 0.3333, 0.0702], ["N", 0.8333, 0.6667, 0.0702], ["N", 0.8333, 0.1667, 0.0702], ["Ga", 0.0, 0.5, 0.1126], ["Ga", 0.1667, 0.8333, 0.1126], ["Ga", 0.0, 0.0, 0.1126], ["Ga", 0.1667, 0.3333, 0.1126], ["Ga", 0.3333, 0.6667, 0.1126], ["Ga", 0.3333, 0.1667, 0.1126], ["Ga", 0.5, 0.5, 0.1126], ["Ga", 0.6667, 0.8333, 0.1126], ["Ga", 0.5, 0.0, 0.1126], ["Ga", 0.6667, 0.3333, 0.1126], ["Ga", 0.8333, 0.6667, 0.1126], ["Ga", 0.8333, 0.1667, 0.1126], ["N", 0.1667, 0.6667, 0.1265], ["N", 0.3333, 1.0, 0.1265], ["N", 0.1667, 0.1667, 0.1265], ["N", 0.3333, 0.5, 0.1265], ["N", 0.5, 0.8333, 0.1265], ["N", 0.5, 0.3333, 0.1265], ["N", 0.6667, 0.6667, 0.1265], ["N", 0.8333, 1.0, 0.1265], ["N", 0.6667, 0.1667, 0.1265], ["N", 0.8333, 0.5, 0.1265], ["N", 0.0, 0.8333, 0.1265], ["N", 1.0, 0.3333, 0.1265], ["Ga", 0.1667, 0.6667, 0.1689], ["Ga", 0.3333, 1.0, 0.1689], ["Ga", 0.1667, 0.1667, 0.1689], ["Ga", 0.3333, 0.5, 0.1689], ["Ga", 0.5, 0.8333, 0.1689], ["Ga", 0.5, 0.3333, 0.1689], ["Ga", 0.6667, 0.6667, 0.1689], ["Ga", 0.8333, 1.0, 0.1689], ["Ga", 0.6667, 0.1667, 0.1689], ["Ga", 0.8333, 0.5, 0.1689], ["Ga", 0.0, 0.8333, 0.1689], ["Ga", 1.0, 0.3333, 0.1689], ["N", 0.0, 0.5, 0.1828], ["N", 0.1667, 0.8333, 0.1828], ["N", 0.0, 0.0, 0.1828], ["N", 0.1667, 0.3333, 0.1828], ["N", 0.3333, 0.6667, 0.1828], ["N", 0.3333, 0.1667, 0.1828], ["N", 0.5, 0.5, 0.1828], ["N", 0.6667, 0.8333, 0.1828], ["N", 0.5, 0.0, 0.1828], ["N", 0.6667, 0.3333, 0.1828], ["N", 0.8333, 0.6667, 0.1828], ["N", 0.8333, 0.1667, 0.1828], ["Ga", 0.0, 0.5, 0.2252], ["Ga", 0.1667, 0.8333, 0.2252], ["Ga", 0.0, 0.0, 0.2252], ["Ga", 0.1667, 0.3333, 0.2252], ["Ga", 0.3333, 0.6667, 0.2252], ["Ga", 0.3333, 0.1667, 0.2252], ["Ga", 0.5, 0.5, 0.2252], ["Ga", 0.6667, 0.8333, 0.2252], ["Ga", 0.5, 0.0, 0.2252], ["Ga", 0.6667, 0.3333, 0.2252], ["Ga", 0.8333, 0.6667, 0.2252], ["Ga", 0.8333, 0.1667, 0.2252], ["N", 0.1667, 0.6667, 0.239], ["N", 0.3333, 1.0, 0.239], ["N", 0.1667, 0.1667, 0.239], ["N", 0.3333, 0.5, 0.239], ["N", 0.5, 0.8333, 0.239], ["N", 0.5, 0.3333, 0.239], ["N", 0.6667, 0.6667, 0.239], ["N", 0.8333, 1.0, 0.239], ["N", 0.6667, 0.1667, 0.239], ["N", 0.8333, 0.5, 0.239], ["N", 0.0, 0.8333, 0.239], ["N", 1.0, 0.3333, 0.239], ["H", 0.3333, 1.0, 0.2612], ["H", 0.1667, 0.1667, 0.2612], ["H", 0.3333, 0.5, 0.2612], ["H", 0.5, 0.8333, 0.2612], ["H", 0.6667, 0.6667, 0.2612], ["H", 0.6667, 0.1667, 0.2612], ["H", 0.8333, 0.5, 0.2612], ["H", 0.0, 0.8333, 0.2612], ["H", 1.0, 0.3333, 0.2612], ["O", 0.0012, 0.7306, 0.7635], ["O", 0.0535, 0.0347, 0.8075], ["O", 0.8313, 0.1694, 0.647], ["O", 0.9219, 0.7578, 0.7012], ["O", 0.2643, 0.107, 0.8589], ["Ta", 0.9677, 0.664, 0.67], ["O", 0.6834, 0.4682, 0.806], ["O", 0.2897, 0.9407, 0.7598], ["O", 0.4284, 0.3836, 0.9058], ["O", 0.3693, 0.1544, 0.8033], ["O", 0.6883, 0.1777, 0.6923], ["O", 0.016, 0.0402, 0.6466], ["O", 0.155, 0.3259, 0.6452], ["O", 0.5853, 0.2278, 0.7538], ["O", 0.6887, 0.324, 0.6485], ["O", 0.3957, 0.7596, 0.7463], ["Ta", 0.5382, 0.3037, 0.822], ["Ta", 0.7302, 0.3917, 0.7328], ["Ta", 0.5321, 0.8424, 0.9403], ["O", 0.5033, 0.8603, 0.694], ["O", 0.0675, 0.2485, 0.9203], ["O", 0.6687, 0.8101, 0.9616], ["N", 0.9255, 0.9915, 0.893], ["Ta", 0.861, 0.993, 0.791], ["O", 0.0644, 0.0471, 0.7063], ["Ta", 0.8345, 0.6347, 0.7897], ["O", 0.7846, 0.0362, 0.8269], ["O", 0.2271, 0.8628, 0.8137], ["Ta", 0.0674, 0.4272, 0.934], ["O", 0.9505, 0.9691, 0.9601], ["Ta", 0.8341, 0.8581, 0.929], ["O", 0.8312, 0.655, 0.6467], ["O", 0.2426, 0.3114, 0.6934], ["N", 0.0821, 0.577, 0.91], ["O", 0.8522, 0.662, 0.9594], ["O", 0.584, 0.3463, 0.7033], ["O", 0.678, 0.7678, 0.7312], ["Ta", 0.3115, 0.4753, 0.6645], ["O", 0.1827, 0.3867, 0.9637], ["O", 0.1407, 0.3736, 0.749], ["O", 0.6743, 0.9083, 0.7767], ["O", 0.2258, 0.796, 0.8767], ["N", 0.826, 0.0049, 0.6931], ["Al", 0.3949, 0.2221, 0.8873], ["O", 0.4237, 0.4063, 0.821], ["O", 0.121, 0.7993, 0.6499], ["O", 0.2557, 0.4924, 0.9144], ["O", 0.9467, 0.6325, 0.8208], ["O", 0.7409, 0.5414, 0.7519], ["Ta", 0.8806, 0.1482, 0.8991], ["O", 0.3368, 0.5621, 0.7033], ["O", 0.88, 0.3893, 0.7557], ["Ta", 0.025, 0.1456, 0.6788], ["Ta", 0.5393, 0.7327, 0.7605], ["Ta", 0.2671, 0.6408, 0.8869], ["O", 0.291, 0.2093, 0.9621], ["O", 0.469, 0.4927, 0.6476], ["O", 0.8632, 0.4754, 0.6996], ["O", 0.3732, 0.5784, 0.8627], ["O", 0.9308, 0.178, 0.7794], ["O", 0.6338, 0.2002, 0.824], ["Al", 0.5889, 0.5121, 0.9234], ["N", 0.9966, 0.8222, 0.9138], ["N", 0.9812, 0.5049, 0.6496], ["N", 0.3921, 0.0643, 0.7043], ["O", 0.6607, 0.2826, 0.9598], ["O", 0.7999, 0.7734, 0.7988], ["O", 0.3135, 0.236, 0.7447], ["O", 0.1395, 0.5945, 0.7777], ["O", 0.6818, 0.689, 0.9147], ["Ta", 0.3956, 0.1197, 0.7416], ["O", 0.225, 0.1459, 0.9081], ["Ta", 0.3483, 0.5182, 0.8236], ["O", 0.3856, 0.1903, 0.6483], ["O", 0.5287, 0.3126, 0.8609], ["Ta", 0.6703, 0.2668, 0.919], ["Ta", 0.0157, 0.3795, 0.7817], ["O", 0.3064, 0.6276, 0.6478], ["Ta", 0.2953, 0.3899, 0.7323], ["N", 0.7286, 0.1809, 0.8826], ["Al", 0.3503, 0.7282, 0.7083], ["Ta", 0.02, 0.6871, 0.9385], ["Ta", 0.7933, 0.1977, 0.8414], ["Ta", 0.6571, 0.989, 0.6734], ["O", 0.966, 0.2299, 0.8639], ["O", 0.4841, 0.161, 0.9096], ["O", 0.9916, 0.2994, 0.6911], ["Ta", 0.1201, 0.7274, 0.8416], ["O", 0.87, 0.2835, 0.9285], ["O", 0.1808, 0.7096, 0.7145], ["O", 0.0045, 0.5071, 0.9634], ["O", 0.7304, 0.9721, 0.9212], ["O", 0.9133, 0.3545, 0.8167], ["O", 0.6559, 0.8702, 0.645], ["Ta", 0.2715, 0.3146, 0.9335], ["Ta", 0.2013, 0.023, 0.8219], ["O", 0.1755, 0.4061, 0.8065], ["O", 0.0582, 0.871, 0.8512], ["Ta", 0.8642, 0.3369, 0.6713], ["O", 0.5318, 0.9885, 0.9596], ["N", 0.1667, 0.808, 0.9594], ["Ta", 0.171, 0.7443, 0.7543], ["O", 0.485, 0.4777, 0.9557], ["O", 0.388, 0.6999, 0.9618], ["O", 0.1676, 0.5885, 0.8467], ["O", 0.4532, 0.5312, 0.7519], ["O", 0.9221, 0.9519, 0.7551], ["Ta", 0.0821, 0.973, 0.8882], ["O", 0.4323, 0.7861, 0.9046], ["Ta", 0.873, 0.8877, 0.7171], ["O", 0.464, 0.67, 0.7999], ["O", 0.5273, 0.0381, 0.6494], ["O", 0.7005, 0.4438, 0.9127], ["Ta", 0.514, 0.1913, 0.6747]]}, "definitions": "The barrier for holes is the channel's valence edge less the insulator's, and that for electrons is the insulator's conduction edge less the channel's. By our own rule, the glass's valence edge passes over one filled level for every 20 anions, which in oxides usually puts it 0.2 to 0.7 eV under the highest, and with nitrogen can put it further. Its conduction edge passes over up to as many empty levels that are spread over fewer than ten atoms.", "run_times": ["r²SCAN and HSE06 on the channel's crystal (4 atoms): 11 s on 16 vCPUs (Intel Xeon).", "melt, quench and vibrations of the glass with PET-MAD, 6 runs (102 atoms): 1,990 to 2,367 s each on 4 vCPUs (AMD EPYC).", "r²SCAN relaxation of the glass in the DFT code, 6 runs (102 atoms): 331 to 698 s each on 16 vCPUs (Intel Xeon).", "levels of the glass in the DFT code, once with HSE06 and twice with dielectric-dependent PBE0, 6 runs (102 atoms): 320 to 874 s each on 16 vCPUs (Intel Xeon).", "melt and quench of the insulator on the channel with PET-MAD, 10 runs (282 atoms): 1,051 to 4,393 s each on 16 vCPUs (AMD EPYC, Intel Xeon).", "r²SCAN relaxation of the stack in the DFT code, 10 runs (372 atoms): 509 to 1,894 s each on 16 vCPUs (Intel Xeon)."]}